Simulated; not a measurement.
{"material": "amorphous Si₃₀Te₇₀ oxide", "family": "optical oxide films and glasses", "design": {"base": "Te", "second": "Si", "second_percent": 30, "third": null, "third_percent": 0, "fourth": null, "fourth_percent": 0}, "nominal_atomic_percent": {"O": 66.67, "Si": 10.0, "Te": 23.33}, "method": "One cell of this glass, which learned potentials quenched from the melt and DFT then relaxed. One cell's values scatter about the glass's. Springs kept the hot anions from pairing. So fast a quench leaves more disorder than a real glass has, and the composition may really crystallise or unmix. VASP then calculated the cells in r²SCAN+rVV10 at one k-point, without spin. A cell counts as relaxed if no force is over 0.15 eV/Å. A learned potential proposes how the ions follow a strain or a field, and directions in which it slides are pinned. That can leave one cell's modulus a fifth too high. The moduli are Voigt's averages, an upper bound. Neighbours are counted within 1.32 times the cation's usual distance to its three nearest anions, and their means are over the cations. The mean bond length averages each kind of bond's median. The formation energy is from the elements' crystals and molecules, whose runs had their own cutoff and k-meshes, with no correction. The electrons' responses are plain r²SCAN's. The spectrum is of independent electrons on a finer mesh, with the empty bands raised by HSE06's shift. Tauc's line is fitted where α is 30,000 to 200,000 per cm, and no gap is given where it ends well below the cells' lowest transitions. The index is at 633 nm, from ε∞ in a finite field, with that spectrum's dispersion.", "check_against_measurements": {"summary": "Against measurements on dense films and bulk glasses of oxides and oxynitrides, this method's mean error, and its root-mean-square error in a change, were: density 1% low and 5% (45 cases); Young's modulus 18% low and 21% (29 cases); index 1% high and 3% (34 cases); dielectric constant κ 3% low and 37% (76 cases); Tauc gap 13% low and 23% (31 cases, and 1 with no value). Over amorphous materials of all sorts, they were 1% high and 2% for 50 bond lengths, and 1% high and 13% for 53 coordination numbers. No formation energy or thermal conductivity was compared.", "properties": {"density": {"bar": "met", "least_change_taken_as_resolved": "12%"}, "Young's modulus": {"bar": "missed, with an error in a change of 21% (23% among films), against a bar of 11% and 64% for predicting no change", "least_change_taken_as_resolved": "26%"}, "refractive index": {"bar": "missed, with an error in a change of 4.1% among films, against a bar of 3.5% and 19% for predicting no change", "least_change_taken_as_resolved": "7%"}, "dielectric constant κ": {"bar": "missed, with an error in a change of 37% (45% among films), against a bar of 15% and 90% for predicting no change", "least_change_taken_as_resolved": "57%"}, "Tauc gap": {"bar": "missed, with an error in a change of 23%, against a bar of 9% and 39% for predicting no change", "least_change_taken_as_resolved": "26%"}, "mean bond length": {"bar": "missed, with an error in a change of 2.7% among films, against a bar of 2% and 22% for predicting no change", "least_change_taken_as_resolved": "4%"}, "mean coordination number": {"bar": "missed, with an error in a change of 13% (15% among films), against a bar of 10% and 69% for predicting no change", "least_change_taken_as_resolved": "17%"}}}, "atoms_in_the_cell": {"O": 68, "Si": 10, "Te": 24}, "density_g_per_cm3": 4.787, "youngs_modulus_gpa": 50.105, "mean_coordination": 4.235, "mean_bond_length_angstrom": 1.874, "formation_energy_ev_per_atom": -1.616, "static_dielectric_constant": 24.621, "refractive_index": 2.017, "tauc_gap_ev": 3.467, "bulk_modulus_gpa": 28.806, "shear_modulus_gpa": 20.703, "electronic_dielectric_constant": 3.867, "hse06_gap_between_levels_at_gamma_ev": 3.559, "failures": [], "structure_from_the_learned_potential": {"cubic_cell_side_angstrom": 11.365, "positions_angstrom": {"O": [[9.204, 5.339, 4.443], [3.704, 5.382, 8.208], [5.59, 5.214, 0.133], [8.487, 1.126, 5.21], [6.031, 1.714, 10.71], [9.805, 11.322, 8.914], [7.382, 9.786, 2.907], [7.443, 1.258, 8.438], [5.136, 8.349, 4.226], [10.014, 4.4, 10.96], [10.598, 11.016, 6.281], [0.61, 8.557, 6.88], [5.144, 0.384, 1.564], [8.481, 7.299, 9.77], [2.797, 10.047, 8.656], [0.498, 3.142, 7.078], [3.429, 2.045, 0.515], [2.893, 7.308, 6.693], [10.881, 6.02, 6.492], [1.325, 1.99, 2.571], [10.056, 5.299, 1.993], [6.872, 1.56, 3.176], [7.957, 6.169, 6.589], [2.201, 0.6, 4.553], [7.526, 3.569, 6.542], [6.262, 4.006, 4.151], [9.375, 4.949, 8.441], [8.406, 9.004, 0.53], [4.477, 10.854, 4.013], [8.273, 3.36, 1.488], [4.206, 2.327, 3.474], [10.462, 1.951, 0.875], [7.939, 3.317, 9.934], [2.245, 10.281, 1.562], [10.345, 9.086, 10.121], [1.165, 4.128, 0.891], [10.448, 3.152, 3.567], [1.938, 6.475, 1.879], [3.24, 3.075, 7.372], [7.545, 7.97, 4.566], [6.469, 6.758, 2.529], [3.749, 1.445, 9.282], [7.731, 9.724, 9.45], [0.453, 5.39, 3.912], [7.895, 10.7, 6.961], [1.479, 8.236, 11.242], [5.652, 3.248, 8.548], [10.422, 2.598, 9.161], [2.953, 6.053, 4.439], [0.945, 0.913, 8.439], [5.581, 8.831, 1.787], [10.9, 0.115, 3.539], [2.135, 3.357, 4.947], [9.396, 8.36, 6.353], [4.438, 9.699, 6.348], [4.35, 4.874, 2.399], [8.304, 0.386, 1.019], [8.028, 5.799, 0.443], [6.863, 8.434, 7.21], [1.069, 6.583, 8.717], [5.674, 1.688, 5.835], [2.587, 9.054, 4.565], [5.554, 10.551, 8.467], [1.584, 3.322, 9.487], [0.016, 8.869, 4.201], [0.718, 10.981, 10.801], [6.012, 7.593, 10.915], [2.8, 6.007, 10.625]], "Si": [[6.969, 9.843, 8.038], [0.566, 2.464, 8.575], [6.481, 8.283, 3.281], [8.762, 8.794, 10.315], [9.073, 4.674, 0.893], [7.892, 7.743, 6.116], [10.388, 4.77, 3.493], [6.755, 2.349, 9.374], [4.144, 9.442, 4.795], [9.444, 3.825, 9.569]], "Te": [[5.04, 6.805, 1.183], [1.974, 4.302, 6.529], [2.26, 4.907, 3.119], [2.949, 7.078, 8.649], [9.24, 4.738, 6.338], [6.969, 6.065, 10.228], [10.752, 7.416, 7.771], [0.176, 10.518, 8.989], [0.987, 2.296, 0.645], [0.67, 9.643, 0.887], [6.785, 0.495, 4.71], [6.93, 10.211, 1.046], [4.426, 0.651, 11.066], [9.042, 1.689, 2.202], [3.385, 0.596, 2.848], [0.559, 1.579, 4.38], [5.508, 3.349, 2.479], [9.07, 0.851, 7.305], [3.699, 3.452, 9.278], [3.871, 11.085, 7.611], [10.039, 10.012, 4.731], [5.757, 3.605, 5.986], [1.554, 7.613, 5.269], [1.162, 6.232, 0.129]]}}, "structure_relaxed_by_dft": {"cubic_cell_side_angstrom": 11.541, "positions_angstrom": {"O": [[9.372, 5.31, 4.496], [3.647, 5.477, 8.362], [5.684, 5.353, 0.245], [8.588, 1.177, 5.392], [6.147, 1.804, 10.832], [9.924, 11.494, 9.07], [7.525, 9.911, 2.905], [7.558, 1.262, 8.555], [5.251, 8.569, 4.26], [10.121, 4.434, 11.107], [10.698, 11.177, 6.436], [0.603, 8.632, 7.072], [5.317, 0.457, 1.574], [8.574, 7.34, 10.032], [2.906, 10.17, 8.712], [0.586, 3.136, 7.197], [3.525, 2.061, 0.513], [2.845, 7.336, 6.775], [11.053, 6.106, 6.555], [1.41, 2.063, 2.598], [10.199, 5.281, 2.016], [6.993, 1.646, 3.316], [8.229, 6.334, 6.638], [2.242, 0.628, 4.51], [7.655, 3.735, 6.645], [6.205, 4.076, 4.335], [9.591, 5.043, 8.552], [8.581, 9.202, 0.474], [4.515, 11.047, 4.059], [8.453, 3.325, 1.453], [4.256, 2.314, 3.532], [10.677, 1.903, 0.959], [8.079, 3.379, 9.962], [2.091, 10.534, 1.56], [10.453, 9.152, 10.114], [1.157, 4.158, 0.878], [10.695, 3.165, 3.562], [1.93, 6.555, 1.876], [3.3, 3.11, 7.509], [7.651, 8.083, 4.579], [6.547, 6.905, 2.579], [3.822, 1.445, 9.445], [7.844, 9.762, 9.529], [0.432, 5.468, 3.945], [8.045, 10.865, 7.097], [1.37, 8.365, 11.499], [5.737, 3.238, 8.629], [10.614, 2.682, 9.29], [2.917, 6.339, 4.373], [0.88, 0.896, 8.608], [5.696, 8.983, 1.797], [11.048, 0.227, 3.618], [2.306, 3.58, 5.05], [9.563, 8.572, 6.285], [4.521, 9.861, 6.402], [4.371, 4.927, 2.52], [8.456, 0.364, 1.094], [8.144, 5.806, 0.509], [7.046, 8.567, 7.221], [1.004, 6.644, 8.856], [5.809, 1.781, 6.003], [2.67, 9.169, 4.666], [5.683, 10.627, 8.535], [1.653, 3.278, 9.616], [0.075, 9.181, 4.382], [0.579, 11.096, 10.95], [6.166, 7.693, 11.192], [2.757, 6.19, 10.775]], "Si": [[7.111, 9.946, 8.11], [0.576, 2.469, 8.707], [6.588, 8.451, 3.307], [8.881, 8.882, 10.432], [9.218, 4.674, 0.897], [8.068, 7.886, 6.114], [10.565, 4.785, 3.525], [6.876, 2.386, 9.472], [4.219, 9.623, 4.84], [9.602, 3.898, 9.67]], "Te": [[5.144, 6.965, 1.24], [2.026, 4.338, 6.698], [2.256, 5.054, 3.187], [2.904, 7.15, 8.748], [9.418, 4.837, 6.418], [7.065, 6.136, 10.51], [10.959, 7.443, 7.903], [0.102, 10.682, 9.119], [1.017, 2.328, 0.7], [0.562, 9.822, 0.9], [6.897, 0.605, 4.841], [7.095, 10.359, 1.063], [4.595, 0.703, 11.306], [9.204, 1.691, 2.23], [3.444, 0.63, 2.909], [0.566, 1.611, 4.358], [5.545, 3.447, 2.642], [9.186, 0.846, 7.452], [3.721, 3.37, 9.417], [4.008, 11.198, 7.715], [10.154, 10.134, 4.927], [5.856, 3.689, 6.219], [1.59, 7.756, 5.33], [1.153, 6.354, 0.149]]}}, "run_times": ["melt and quench on the learned potential PET-MAD-S 1.6 (with VASP's single points, to correct its pressure), 6 runs (99 to 102 atoms): 5,540 to 8,357 s each on 4 vCPUs (AMD EPYC).", "r²SCAN+rVV10 relaxation in VASP, 6 runs (99 to 102 atoms): 455 to 851 s each on 16 vCPUs (AMD EPYC).", "r²SCAN response to a field in VASP, 4 runs (99 to 102 atoms): 1,067 to 2,328 s each on 16 vCPUs (AMD EPYC, Intel Xeon).", "r²SCAN+rVV10 force constants in VASP, 4 runs (99 to 102 atoms): 450 to 661 s each on 16 vCPUs (AMD EPYC, Intel Xeon).", "r²SCAN+rVV10 elastic constants in VASP, 6 runs (99 to 102 atoms): 787 to 1,238 s each on 16 vCPUs (AMD EPYC, Intel Xeon).", "HSE06 levels in VASP, 4 runs (99 to 102 atoms): 152 to 298 s each on 16 vCPUs (AMD EPYC).", "r²SCAN optical spectrum in VASP, 4 runs (99 to 102 atoms): 433 to 935 s each on 16 vCPUs (AMD EPYC, Intel Xeon).", "r²SCAN response to a field in VASP (again, by damped steps, as the Born charges had missed their sum rule) (99 atoms): 2,824 s on 16 vCPUs (AMD EPYC)."]}